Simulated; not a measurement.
{"formula": "CsHI3", "space_group": "P-1", "property": "Bader charges", "method": {"name": "r²SCAN+rVV10, with Bader's analysis of the density", "program": "our DFT code", "known_error": "In our tests on over 100 crystals, our DFT code's and VASP's mean charges of an element differed by 0.01 e in the median, and by about 0.3 e at most, in perchlorates, where our DFT code's match a calculation with all the electrons."}, "notes": ["Sites are numbered by element in the order of the structure's list, and are given only where an element's atoms differ by 0.05 e or more.", "A Bader charge is not an oxidation state: in a salt it's usually smaller, and in an alloy it also counts how the atoms share the space.", "Our own script averages the atoms' charges, and gives any maximum of the density on a bond between two like atoms of a non-metal or metalloid to those atoms.", "The values leave out spin–orbit coupling.", "The remaining notes are on the crystal's structure and ground state.", "The gap of a halide in r²SCAN+rVV10 is typically 25 to 35% too narrow, by our tests.", "With spin–orbit coupling a gap in r²SCAN+rVV10 is usually too narrow, so it needn't be nearer the real one than the gap without."], "caution": "The crystal's structure or ground state is in some doubt; see the notes after the results.", "structure": {"cell": {"a": 7.215, "b": 6.552, "c": 9.259, "alpha": 90.49, "beta": 94.84, "gamma": 111.22}, "sites": [["Cs", "2i", 0.1413, 0.3098, 0.2815], ["H", "2i", -0.035, 0.2437, 0.8432], ["I", "2i", 0.2414, 0.8372, 0.0548], ["I", "2i", 0.2103, 0.3212, 0.7111], ["I", "2i", 0.3972, 0.7997, 0.5635]], "relaxed_in": "r²SCAN+rVV10", "starting_structure": "a calculated one from the Alexandria database"}, "values": {"mean_charges_e": {"Cs": 0.83, "H": 0.05, "I": -0.29}, "charges_of_unlike_sites_e": {"I1": -0.24, "I2": -0.48, "I3": -0.16}, "mean_basin_volumes_Å3": {"Cs": 39.8, "H": 5.8, "I": 50.7}}, "ground_state": {"method": "r²SCAN+rVV10", "program": "our DFT code", "energy_above_hull_meV_per_atom": 37, "magnetic_order": "none"}, "notes_on_the_results": {"notes": ["The basins leave out 3% of the cell, where the density is under 0.001 electrons per bohr³.", "The remaining notes are on the crystal's structure and ground state.", "The crystal's relaxation moved far from the starting structure."]}, "run_times": {"this_property": ["Our DFT code, r²SCAN+rVV10 single point with Bader charges (10 atoms, 100 k-points): 14 s on 16 vCPUs (Intel Xeon)."]}}